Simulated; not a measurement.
{"formula": "Rb8As2Se", "space_group": "Immm", "property": "relaxed structure and formation energy", "method": {"name": "r²SCAN+rVV10", "program": "dft"}, "notes": ["A learned potential took the relaxation's first steps, and DFT finished it. No distortion of lower symmetry was looked for, except any that an order of spins or orbitals brings, so the crystal may be unstable against one.", "The hull is built from a list of measured and predicted phases of these elements, in the same method. Most of those were relaxed by a learned potential and then loosely by DFT, which in a few left the potential's cell as it was.", "A label such as Rb1 counts that element's sites, in the structure's order.", "The formation energy is relative to bcc Rb, grey As and trigonal Se.", "Our list of phases has no other structure of this formula, so none was compared."], "caution": "Some of these results are doubtful; see the notes after them.", "values": {"formation_energy_eV_per_atom": -0.64, "energy_above_hull_meV_per_atom": 10, "cohesive_energy_eV_per_atom": 2.05, "band_gap_eV": 0.58, "gap_is_direct": false, "least_direct_gap_eV": 0.72, "density_g_per_cm3": 3.6, "volume_Å3_per_atom": 38.27, "magnetic_order": "none", "dimensions_of_bonding": 3, "is_polar": false, "nearest_neighbours_Å": {"Rb–Se": 3.43, "Rb–Rb": 3.51, "Rb–As": 3.53}, "neighbours": {"Rb1": "2 As at 3.67 Å, 2 Se at 3.68 Å and 7 Rb (1 at 3.74, 4 at 3.92 and 2 at 3.94 Å) [RbAs₂Se₂ tetrahedron, angles 104 to 119°]", "Rb2": "8 Rb (2 at 3.51, 4 at 3.68 and 2 at 3.94 Å) and 4 As (2 at 3.76 and 2 at 4.14 Å)", "Rb3": "1 Se at 3.43 Å, 3 Rb (1 at 3.51 and 2 at 3.68 Å) and 3 As (2 at 3.53 and 1 at 3.70 Å) [RbSeAs₃ tetrahedron, angles 102 to 118°]", "As": "12 Rb at 3.53 to 4.14 Å", "Se": "8 Rb (4 at 3.43 and 4 at 3.68 Å) [SeRb₈ cube]"}, "lowest_mixture_of_other_formulas": [{"formula": "Rb3As", "space_group": "P6_3cm", "share_of_atoms": 0.727, "formation_energy_eV_per_atom": -0.42, "structure_is_by_analogy": true}, {"formula": "Rb2Se", "space_group": "Pnma", "share_of_atoms": 0.273, "formation_energy_eV_per_atom": -1.264, "structure_is_by_analogy": true}], "energy_above_that_mixture_meV_per_atom": 10}, "structure": {"cell": {"a": 5.794, "b": 8.285, "c": 17.538}, "sites": [["Rb", "4g", 0, 0.2744, 0], ["Rb", "4i", 0, 0, 0.1836], ["Rb", "8l", 0, 0.2358, 0.3497], ["As", "4j", 0.5, 0, 0.3201], ["Se", "2b", 0, 0.5, 0.5]], "relaxed_in": "r²SCAN+rVV10", "before_relaxation": {"source": "a calculated one from the Alexandria database", "space_group": "Immm", "cell": {"a": 5.932, "b": 8.391, "c": 18.24}, "sites": [["Rb", "4g", 0, 0.2706, 0], ["Rb", "4i", 0, 0, 0.1909], ["Rb", "8l", 0, 0.2367, 0.3531], ["As", "4j", 0.5, 0, 0.3214], ["Se", "2b", 0, 0.5, 0.5]]}}, "notes_on_the_results": {"notes": ["With a gap as narrow as this crystal's, r²SCAN+rVV10 can put the wrong valley lowest, as it does in Ge.", "The Rb₂Se in the mixture lies 3 meV per atom below a measured form, which is in space group Fm-3m (COD 1535077).", "The relaxed crystal is itself among the listed phases, one from Alexandria.", "No moments survive from a start with parallel spins.", "The band gap is indirect, from a point near k = (0.38, 0, 1) to Γ. The least direct gap lies at Γ. Here k is in the reciprocal axes of the conventional cell.", "At its size, the gap in r²SCAN+rVV10 is typically 20 to 40% too narrow, by our tests, and can be under half the real one."], "on_the_method": {"known_error": "On compounds with a large volume per atom in our tests, it missed measured formation enthalpies by 0.06 eV per atom and volumes by 1.7% on average. Its competing phases and elements may have used any of our builds. Put on one zero, their energies agreed within 0.13 meV per atom in nine of ten, but about one magnetic run in fifty ended in another state."}}, "run_times": {"relaxation_and_ground_state": ["The learned potential PET-MAD, first guess at the structure, which DFT may not use (11 atoms): 11 s on 4 vCPUs (AMD EPYC).", "r²SCAN+rVV10 single point (11 atoms, 24 k-points, spin-polarised): 17 s on 4 vCPUs (Intel Xeon).", "r²SCAN+rVV10 relaxation, 2 runs (11 atoms): 8 s (120 k-points, 2 steps) and 11 s (48 k-points, 7 steps) on 16 vCPUs.", "r²SCAN+rVV10 single point with band energies (11 atoms, 72 k-points, bands at 79 k-points): 10 s on 16 vCPUs (AMD EPYC).", "r²SCAN+rVV10 single point with band energies (11 atoms, 72 k-points, bands at 11 k-points): 26 s on 4 vCPUs (Intel Xeon).", "Together these used 11 vCPU-minutes."]}}